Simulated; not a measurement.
{"material": "amorphous SiO₂/largely crystalline HfO₂ with an oxide layer of 50% Gd and 50% Y", "family": "dipole layers between amorphous silica and largely crystalline hafnia", "design": {"dopant": "Y", "codopant": "Gd", "share": 50}, "added_cations_1e14_per_cm2": {"Gd": 3.63, "Y": 3.63}, "method": "Learned potentials made this structure. NEP89 quenched the two films, and PET-MAD relaxed them, and then, with every mass set to 25 u, melted the middle of the stack at 5000 K, held it at 3200 K for 4.5 ps, cooled it to 1400 K in 9 ps and then to 100 K, and relaxed it. r²SCAN in VASP at 420 eV (PAW, Γ point, dipole correction) then relaxed it for up to 12 steps, towards 0.12 eV/Å. Atoms tagged 0 stayed where the potentials put them, and those tagged 2 moved as one body. A threshold shift is the vacuum step of a blank, which is the same stack with a layer of HfO₂, less this stack's. The learned potential is poor for open 4f shells, so it melted Y in place of Gd, and only the DFT relaxation tells the two apart. There Gd is trivalent, with its 4f electrons held in the core, so their levels are left out of the gap. Our DFT code has no PAW file of Eu, Gd or Yb with 4f in the core, so VASP calculated these cells. The undoped ones are our DFT code's.", "check_against_measurements": "This method missed its check: for six elements, differences between mean shifts were 0.32 V off, where 0.25 was allowed and predicting no change gives 0.44. That supports a large change's direction, and not its size. The other quantities are unchecked. Measured with Gd alone, in other stacks: about −0.35 V from a cap of unknown dose, though +0.11 V without the gate's silicon overlayer (Caraveo-Frescas et al., Applied Physics Letters, 2012). Measured with Y alone, in other stacks: −0.14 V for 0.1 nm of its oxide, and −0.22 V for 0.7 nm (Zheng et al., IEEE Transactions on Electron Devices, 2022).", "limits": "There is no silicon channel, gate metal or fixed charge, and the layer was put at the interface by hand. The potentials have no explicit long-range electrostatics. PET-MAD's energies favour large dipoles more than r²SCAN's do, so it probably exaggerates differences between layers. The slab's free faces can set its gap. The melt's height is fixed by an assumed volume for each oxide, which the added thickness mostly repeats.", "note": "This is one small glass. Its step scatters from glass to glass by 0.6 to 1.2 V, depending on the layer, so only the mean of many is a prediction. A state's shares are of its weight inside VASP's PAW spheres, and another division would give other shares.", "zero_of_the_shifts": "The blank only adds HfO₂ to HfO₂, which should shift nothing, yet its vacuum step lies 0.26 ± 0.05 V from that of the stack with no layer, for an unknown cause. So the zero of these shifts is unsure by about that much, and those from the blank were mostly more negative than the measured ones.", "threshold_shift_of_all_cells_V": {"mean": -0.5, "standard_error": 0.072, "cells": 128, "mean_from_the_stack_with_no_layer": -0.236}, "r2SCAN": {"vacuum_step_hafnia_less_silica_eV": -1.808, "slab_gap_eV": 3.67, "highest_filled_state_shares": {"O": 0.99, "Si": 0.01, "Hf": 0.0, "Gd": 0.0, "Y": 0.0}, "lowest_empty_state_shares": {"O": 0.2, "Si": 0.0, "Hf": 0.44, "Gd": 0.05, "Y": 0.3}, "threshold_shift_V": 0.264, "largest_force_left_eV_per_angstrom": 0.057, "dopants": {"Gd": {"effective_coordination_number": 5.79, "oxygen_bond_angstrom": 2.313, "share_of_its_oxygens_on_Si": 0.39, "share_of_its_oxygens_on_Hf": 0.57}, "Y": {"effective_coordination_number": 4.81, "oxygen_bond_angstrom": 2.23, "share_of_its_oxygens_on_Si": 0.37, "share_of_its_oxygens_on_Hf": 0.58}}, "Si_O_Si_bridges": 44, "oxygens_on_one_Si": 9, "O_O_bonds": 0}, "structure_from_the_learned_potentials": {"cell_angstrom": [10.5, 10.5, 29.0], "elements": "O Si Si Si O O O Si O O O O O O O Si O O Si Si O O Si O O Si O O Si O Si O Si O Si O O O Si O O O O O Si Si O O O Si O O O O Si O O Si O O O O O Si O Si O Si Si Si O O O O O Hf O Hf O O Hf Hf Hf Hf Hf O O O Hf O O O O Hf O Hf O O O O O O O O O O O O O Hf O Hf Hf O Hf Hf O O O O Hf Hf O O O Hf O O Hf O Hf Hf Hf O O O Hf O O O O Hf O O Gd O O O Y Y O O O Gd O Y O O O O Y Gd O Gd", "tags": "11101010011010101100010010001110100001111110111101101010100001010011101011112111111121212122222122121222122212212221111121112221112222112212212111111111111111111111", "positions_angstrom": [[1.69, 8.434, 9.508], [5.691, 9.402, 10.052], [3.044, 8.508, 10.363], [6.634, 8.382, 7.478], [3.644, 2.342, 11.671], [3.826, 2.789, 8.793], [7.686, 10.086, 12.656], [9.465, 2.589, 8.246], [0.504, 2.255, 7.782], [10.217, 9.672, 13.009], [4.262, 8.999, 9.41], [0.215, 10.23, 7.74], [5.8, 8.504, 11.423], [9.564, 5.928, 6.059], [5.982, 0.386, 10.627], [0.152, 10.073, 6.104], [1.238, 4.271, 15.019], [7.835, 4.049, 11.32], [8.408, 1.641, 5.809], [4.251, 2.934, 7.254], [5.741, 6.997, 7.48], [5.095, 0.239, 13.064], [5.97, 5.375, 7.401], [7.142, 5.053, 6.338], [6.813, 6.306, 10.717], [5.689, 0.572, 6.072], [8.088, 7.968, 6.935], [10.138, 7.206, 8.369], [9.947, 1.342, 10.719], [2.173, 5.64, 12.878], [6.624, 4.736, 10.438], [8.391, 1.663, 7.444], [3.846, 3.31, 10.419], [6.766, 9.087, 8.921], [2.854, 0.858, 6.117], [1.548, 0.157, 5.445], [4.211, 0.313, 5.402], [0.92, 1.014, 10.01], [0.31, 7.577, 9.785], [4.688, 10.266, 16.006], [2.688, 4.475, 10.474], [9.854, 8.356, 10.745], [9.686, 2.118, 12.219], [4.683, 4.481, 6.954], [9.073, 9.304, 11.895], [3.599, 10.003, 12.969], [8.245, 7.814, 12.351], [9.255, 2.458, 9.803], [3.076, 2.492, 6.192], [8.214, 2.996, 12.522], [10.354, 6.397, 14.049], [6.43, 4.784, 8.837], [0.798, 6.215, 10.561], [9.149, 4.119, 7.85], [6.761, 7.317, 11.943], [2.651, 0.53, 7.727], [3.03, 9.639, 11.514], [9.586, 7.378, 6.836], [9.504, 0.503, 5.411], [8.792, 3.213, 5.411], [6.974, 1.133, 5.221], [5.229, 4.093, 10.895], [6.045, 9.573, 6.566], [6.48, 0.497, 12.185], [5.433, 1.809, 7.108], [8.686, 4.574, 6.356], [9.042, 0.055, 10.747], [1.254, 5.746, 14.317], [2.198, 5.796, 11.227], [1.196, 0.878, 8.361], [6.857, 2.042, 12.549], [10.424, 8.464, 5.938], [8.311, 2.733, 20.086], [2.72, 8.061, 18.074], [1.285, 2.436, 20.146], [6.188, 9.003, 16.384], [9.999, 1.213, 21.964], [2.781, 4.028, 16.336], [3.397, 0.34, 18.349], [10.076, 7.808, 18.068], [2.976, 3.786, 19.546], [8.346, 6.55, 18.028], [9.975, 9.213, 19.59], [8.164, 1.254, 18.623], [6.499, 4.992, 23.353], [1.527, 3.291, 17.906], [4.751, 8.944, 23.717], [4.574, 5.087, 19.912], [4.751, 7.576, 22.247], [2.806, 5.511, 17.852], [2.995, 3.742, 21.767], [6.499, 6.46, 21.958], [10.003, 3.742, 21.77], [9.999, 4.991, 23.355], [2.997, 1.213, 21.962], [4.883, 1.562, 17.108], [4.746, 3.695, 23.717], [1.252, 8.941, 23.719], [4.118, 4.437, 14.809], [9.998, 6.461, 21.962], [6.894, 5.348, 18.72], [1.251, 3.694, 23.729], [1.248, 0.884, 23.779], [8.249, 0.887, 23.778], [7.778, 8.651, 15.415], [8.246, 6.139, 23.776], [6.506, 3.74, 21.77], [4.75, 0.885, 23.771], [1.233, 7.824, 20.144], [4.75, 2.326, 22.246], [6.507, 8.989, 21.764], [10.29, 3.632, 19.485], [1.248, 7.576, 22.244], [1.248, 6.137, 23.776], [8.25, 7.578, 22.245], [1.174, 6.522, 18.62], [9.668, 0.049, 18.065], [6.667, 7.871, 18.023], [8.394, 3.598, 14.001], [1.159, 10.301, 19.648], [9.999, 10.238, 23.35], [2.899, 9.353, 19.614], [4.782, 8.241, 19.952], [5.97, 2.261, 15.529], [3.001, 6.462, 21.962], [6.502, 10.241, 23.349], [10.001, 8.99, 21.763], [8.214, 10.364, 20.119], [6.133, 3.749, 19.661], [8.247, 7.761, 20.028], [1.248, 2.328, 22.253], [8.251, 2.33, 22.251], [2.998, 10.237, 23.348], [8.254, 3.696, 23.728], [6.654, 2.538, 18.015], [4.867, 7.476, 16.117], [2.998, 4.99, 23.354], [6.503, 1.212, 21.959], [6.498, 10.443, 18.052], [4.751, 6.138, 23.779], [8.253, 8.944, 23.72], [6.697, 9.072, 19.694], [2.998, 8.989, 21.762], [4.644, 2.463, 20.178], [4.74, 6.569, 18.319], [3.213, 2.102, 15.92], [6.262, 6.611, 13.312], [9.4, 2.638, 17.705], [4.205, 6.498, 14.118], [1.193, 1.096, 17.797], [4.26, 3.425, 17.852], [8.023, 5.681, 16.256], [3.285, 7.026, 11.039], [8.362, 6.865, 14.401], [9.889, 5.337, 18.476], [0.562, 0.714, 14.051], [2.225, 6.687, 15.266], [2.657, 0.647, 13.616], [3.597, 8.664, 13.859], [1.176, 10.406, 15.939], [7.745, 3.489, 16.108], [4.325, 2.374, 13.856], [1.347, 5.047, 19.978], [2.833, 8.952, 15.963]]}, "structure_after_r2SCAN": {"cell_angstrom": [10.5, 10.5, 29.0], "elements": "O Si Si Si O O O Si O O O O O O O Si O O Si Si O O Si O O Si O O Si O Si O Si O Si O O O Si O O O O O Si Si O O O Si O O O O Si O O Si O O O O O Si O Si O Si Si Si O O O O O Hf O Hf O O Hf Hf Hf Hf Hf O O O Hf O O O O Hf O Hf O O O O O O O O O O O O O Hf O Hf Hf O Hf Hf O O O O Hf Hf O O O Hf O O Hf O Hf Hf Hf O O O Hf O O O O Hf O O Gd O O O Y Y O O O Gd O Y O O O O Y Gd O Gd", "tags": "11101010011010101100010010001110100001111110111101101010100001010011101011112111111121212122222122121222122212212221111121112221112222112212212111111111111111111111", "positions_angstrom": [[1.642, 8.437, 9.483], [5.638, 9.41, 9.995], [3.015, 8.496, 10.296], [6.634, 8.382, 7.478], [3.556, 2.331, 11.606], [3.826, 2.789, 8.793], [7.616, 10.099, 12.615], [9.465, 2.589, 8.246], [0.504, 2.255, 7.782], [10.143, 9.691, 12.989], [4.228, 8.975, 9.328], [0.215, 10.23, 7.74], [5.721, 8.518, 11.372], [9.564, 5.928, 6.059], [5.905, 0.396, 10.576], [0.152, 10.073, 6.104], [1.169, 4.135, 14.854], [7.78, 4.044, 11.33], [8.408, 1.641, 5.809], [4.251, 2.934, 7.254], [5.741, 6.997, 7.48], [5.018, 0.186, 13.01], [5.97, 5.375, 7.401], [7.142, 5.053, 6.338], [6.762, 6.305, 10.699], [5.689, 0.572, 6.072], [8.088, 7.968, 6.935], [10.138, 7.206, 8.369], [9.885, 1.311, 10.693], [2.132, 5.563, 12.793], [6.581, 4.734, 10.434], [8.391, 1.663, 7.444], [3.807, 3.312, 10.381], [6.766, 9.087, 8.921], [2.854, 0.858, 6.117], [1.548, 0.157, 5.445], [4.211, 0.313, 5.402], [0.875, 0.996, 10.01], [0.27, 7.583, 9.787], [4.51, 10.154, 15.907], [2.661, 4.482, 10.38], [9.813, 8.339, 10.762], [9.591, 2.08, 12.207], [4.683, 4.481, 6.954], [9.005, 9.298, 11.877], [3.523, 9.957, 12.909], [8.144, 7.834, 12.329], [9.224, 2.457, 9.798], [3.076, 2.492, 6.192], [8.127, 2.959, 12.506], [10.215, 6.192, 13.872], [6.43, 4.784, 8.837], [0.754, 6.213, 10.541], [9.149, 4.119, 7.85], [6.668, 7.331, 11.903], [2.651, 0.53, 7.727], [3.002, 9.639, 11.43], [9.586, 7.378, 6.836], [9.504, 0.503, 5.411], [8.792, 3.213, 5.411], [6.974, 1.133, 5.221], [5.18, 4.097, 10.896], [6.045, 9.573, 6.566], [6.394, 0.479, 12.137], [5.433, 1.809, 7.108], [8.686, 4.574, 6.356], [8.973, 0.029, 10.701], [1.148, 5.632, 14.181], [2.164, 5.782, 11.154], [1.196, 0.878, 8.361], [6.752, 2.031, 12.502], [10.424, 8.464, 5.938], [7.998, 2.524, 20.0], [2.382, 7.876, 17.952], [0.926, 2.242, 20.001], [5.979, 8.869, 16.297], [9.664, 0.995, 21.824], [2.631, 3.896, 16.239], [3.1, 0.111, 18.204], [9.764, 7.601, 17.955], [2.668, 3.598, 19.419], [8.041, 6.373, 17.967], [9.672, 9.0, 19.479], [7.884, 1.052, 18.558], [6.164, 4.774, 23.213], [1.415, 3.062, 17.754], [4.415, 8.726, 23.577], [4.248, 4.902, 19.83], [4.415, 7.358, 22.107], [2.49, 5.346, 17.732], [2.66, 3.523, 21.627], [6.164, 6.242, 21.818], [9.667, 3.523, 21.63], [9.663, 4.772, 23.216], [2.662, 0.994, 21.822], [4.677, 1.418, 16.985], [4.411, 3.477, 23.578], [0.916, 8.722, 23.579], [4.038, 4.406, 14.817], [9.663, 6.242, 21.822], [6.598, 5.144, 18.612], [0.916, 3.476, 23.59], [0.913, 0.665, 23.639], [7.914, 0.669, 23.638], [7.589, 8.512, 15.378], [7.91, 5.92, 23.636], [6.171, 3.521, 21.63], [4.415, 0.667, 23.631], [0.897, 7.601, 20.02], [4.414, 2.108, 22.106], [6.171, 8.771, 21.624], [9.941, 3.467, 19.446], [0.913, 7.357, 22.104], [0.913, 5.919, 23.637], [7.914, 7.359, 22.105], [0.857, 6.321, 18.498], [9.355, -0.168, 17.98], [6.41, 7.706, 17.923], [8.271, 3.527, 14.004], [0.853, 10.076, 19.559], [9.664, 10.019, 23.21], [2.593, 9.149, 19.473], [4.47, 8.069, 19.813], [5.844, 2.094, 15.466], [2.666, 6.243, 21.822], [6.166, 10.023, 23.209], [9.666, 8.772, 21.623], [7.913, 10.159, 20.03], [5.774, 3.564, 19.509], [7.933, 7.56, 19.925], [0.913, 2.11, 22.113], [7.916, 2.112, 22.111], [2.663, 10.019, 23.209], [7.919, 3.477, 23.588], [6.41, 2.337, 17.934], [4.648, 7.38, 16.028], [2.663, 4.772, 23.214], [6.168, 0.994, 21.819], [6.23, 10.267, 17.975], [4.416, 5.919, 23.64], [7.917, 8.726, 23.58], [6.394, 8.892, 19.583], [2.663, 8.771, 21.622], [4.309, 2.249, 20.046], [4.449, 6.38, 18.182], [3.131, 2.018, 15.784], [6.136, 6.598, 13.248], [9.183, 2.436, 17.695], [4.075, 6.447, 14.045], [0.858, 0.938, 17.768], [4.116, 3.346, 17.78], [7.784, 5.539, 16.192], [3.248, 7.017, 10.99], [8.232, 6.726, 14.342], [9.568, 5.138, 18.4], [0.486, 0.775, 13.965], [2.037, 6.618, 15.149], [2.58, 0.598, 13.558], [3.482, 8.602, 13.772], [0.95, 10.408, 15.848], [7.548, 3.35, 16.074], [4.256, 2.354, 13.757], [1.041, 4.839, 19.842], [2.591, 8.894, 15.864]]}, "run_times": ["melt and quench of 2 cells with the learned potential PET-MAD, 64 runs (164 atoms): 1,919 to 4,267 s each on 4 vCPUs (AMD EPYC, Intel Xeon).", "r²SCAN relaxation in VASP, 128 runs (164 atoms): 941 to 3,904 s each on 16 vCPUs (AMD EPYC, Intel Xeon).", "HSE06 single point in VASP, 4 runs (164 atoms): 1,253 to 2,311 s each on 16 vCPUs (AMD EPYC, Intel Xeon)."]}